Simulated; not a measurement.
{"series": "The resistivity of Ca in place of an atom in conductors for wiring", "what_changes": "the conductor, and the site in a compound", "about": "These values are gathered from the members' own records, and the series may have further members that aren't given here. A pair of members is compared in the methods that have both. The methods disagree on it if two put it in opposite orders, each by more than any stated margin, and it's otherwise too close to tell if one is within that margin. Signs are counted likewise. A percentage is null where the mean size is within the margin. Agreement between methods doesn't show that they're right.", "quantities": [{"quantity": "the added resistivity in the dilute limit, in µΩ·cm per at.%, as a mean over directions", "methods_and_checks": ["The cold residual resistivity of a lone relaxed defect, by plane-wave PAW DFT, with no spin–orbit coupling. This method passed its lab check on elemental metals. The main method differed from the measured residual resistivities of 67 solutes and vacancies, in 12 elemental metals, by 30% on average, where our limit for passing is 35%. The 6 vacancies were off by a factor of 1.6 on average (5 too high), and the 12 solutes in cobalt by a factor of 1.6 on average (11 too low). The worst was a magnetic solute, too low by a factor of 4.9 in r²SCAN, but within a quarter in three other functionals. The main method differed from 6 less certain values, among them Ru's only two, by a factor of 2.3 on average. We found no measurement for Rh, Ir or a compound."], "members": [{"member": "Cu: Ca on the Cu site", "r²SCAN": 4.62, "PBEsol": 4.63, "RPBE": 4.13, "LAK": 4.44}, {"member": "Ir: Ca on the Ir site", "note": "Spin–orbit coupling, which these values lack, raises the small cell's by 15%.", "r²SCAN": 3.95, "PBEsol": 3.88, "RPBE": 3.93, "LAK": 4.11}, {"member": "Mo: Ca on the Mo site", "note": "Its r²SCAN energy of formation is about 0.3 eV lower than in the small cell, and so may not have converged.", "r²SCAN": 3.94, "PBEsol": 3.48, "RPBE": 3.7, "LAK": 4.87}, {"member": "Rh: Ca on the Rh site", "r²SCAN": 3.19, "PBEsol": 3.24, "RPBE": 3.24, "LAK": 3.2}, {"member": "Ru: Ca on the Ru site", "r²SCAN": 7.38, "PBEsol": 7.46, "RPBE": 7.41, "LAK": 7.4}, {"member": "Ta: Ca on the Ta site", "r²SCAN": 6.02, "PBEsol": 5.43, "RPBE": 5.94, "LAK": 7.35}, {"member": "Al: Ca on the Al site", "r²SCAN": 2.99, "PBEsol": 2.81, "RPBE": 2.68, "LAK": 3.01}, {"member": "Co: Ca on the Co site"}, {"member": "Nb: Ca on the Nb site", "r²SCAN": 5.3, "PBEsol": 5.03, "RPBE": 5.28, "LAK": 5.84}, {"member": "W: Ca on the W site", "note": "Spin–orbit coupling, which these values lack, raises the small cell's by 56%.", "r²SCAN": 7.49, "PBEsol": 5.86, "RPBE": 6.73, "LAK": 10.2}]}]}